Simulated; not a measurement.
{"formula": "BeSiAs2", "space_group": "I-42d", "property": "point defect", "of": {"defect": "Li on Be's site"}, "method": {"name": "HSE06 supercell at one k-point, with the atoms held where r²SCAN left them after a search in PBEsol, and corrected for its size", "program": "VASP 6.6.1, with our DFT code for the band gap and the permittivities, and pydefect 0.10.1 for the correction", "known_error": "Only two deep acceptors' levels were checked, which were 0.06 and 0.13 eV deeper than measured."}, "notes": ["Charges from +1 to −1 were calculated, in a supercell of 48 atoms whose images lie 10.0 Å apart. There, at one mean-value k-point, away from Γ, VASP relaxed six defect structures with PBEsol, and then, with r²SCAN, the best at each charge that the defect held. A relaxation stops, often at its first step in the second functional, once it is predicted to gain under 4 meV more in the first or 8 meV in the second, and that gain is counted. One that runs out of steps may have up to 50 meV left. The size correction (after Kumagai and Oba) uses a static permittivity of 10.5 to 10.8 by axis.", "Only the nearest neighbours are listed, so longer bonds may be left out.", "A shallow level's depth isn't the hybrid's own, since the model takes its mass and permittivity from the study in r²SCAN.", "The remaining notes are on the crystal's structure and ground state.", "The gap in r²SCAN is typically 20 to 30% too narrow, by our tests."], "caution": "Some of these results are doubtful; see the notes after them.", "values": {"host_band_gap_eV": 1.66, "stable_charges": [0, -1], "transition_levels": [{"charges": "0/-1", "above_valence_band_eV": 0.06, "below_conduction_band_eV": 1.6, "kind": "shallow acceptor"}]}, "structure": {"cell": {"a": 5.334, "c": 10.646}, "sites": [["Be", "4a", 0, 0, 0], ["Si", "4b", 0, 0, 0.5], ["As", "8d", 0.2331, 0.25, 0.125]], "relaxed_in": "r²SCAN", "starting_structure": "a calculated one from the Materials Project"}, "ground_state": {"method": "r²SCAN", "program": "our DFT code", "energy_above_hull_meV_per_atom": 0, "magnetic_order": "none"}, "notes_on_the_results": {"notes": ["VASP then ran HSE06 on two of the defect's structures and on the perfect cell, with the atoms held. Those are the states that were stable in r²SCAN or might become so, and the hybrid hasn't tested any other charge. The valence-band top is the perfect cell's highest level, moved by r²SCAN's step from its k-point to the true top, and the gap of 1.7 eV is HSE06's by our DFT code.", "As the Fermi level rises through the gap, the defect's charge goes from 0 to −1. (0/−1) is shallow: no deeper state of its hole was found, and a hydrogen-like model with a calculated band mass of 0.47 free-electron masses binds it by roughly 0.057 eV. No positive state was found to be stable in the gap.", "Counting from the valence-band top, the study from r²SCAN's energies, in the same gap, has (0/−1) shallow, about 0.057 eV from the valence-band top by a hydrogen-like model.", "At a charge of −1, it has 4 As at 2.37 Å, where Be had 4 As at 2.26 Å.", "In HSE06 some of the charge is in a band at a charge of 0, so that state is left out.", "These further numbers aren't settled. A state at a charge of 0 isn't counted, since some of the charge is in a band. If it is counted, then by HSE06's own states, at 0 and −1, (0/−1) lies 0.26 eV above the valence-band top. The energy of so spread a hole depends on the cell. At its one k-point, the perfect crystal's highest filled level lies 0.22 eV below the valence-band top, and the hole gains up to 0.14 eV by exchange with itself."]}, "run_times": {"this_property": ["Our DFT code, r²SCAN single point (8 atoms, 75 k-points): 7 s on 4 vCPUs (AMD EPYC).", "Our DFT code, HSE06 single point with band energies (8 atoms, 5×5×5 k-mesh, bands at 2 k-points): 38 s on 16 vCPUs (AMD EPYC).", "Our DFT code, r²SCAN single point with band energies (8 atoms, 147 k-points, bands at 4 k-points): 8 s on 4 vCPUs (AMD EPYC).", "Our DFT code, r²SCAN DFPT Γ-point phonons, permittivity and Born charges with their ground state (8 atoms, 147 k-points, further k-points of its own for the field's response): 25 s on 16 vCPUs (AMD EPYC).", "pydefect, finite-size charge corrections, 6 runs: 2 to 3 s each on 4 vCPUs, summing to 16 s.", "Its runs, timed or not, include those on the perfect crystal, and the semilocal search for the defect's structures."]}}